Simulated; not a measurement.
{"formula": "HfAs2O7", "space_group": "P2_1/c", "property": "point defect", "of": {"defect": "Nb on Hf's site"}, "method": {"name": "r²SCAN supercell at one k-point, searched from several starting structures in PBEsol, relaxed in VASP, given its energies by single points in our DFT code, corrected for its size, and set against HSE06's band edges", "program": "VASP 6.6.1 for the supercells' structures, with our DFT code for their energies, our DFT code for the band edges and the permittivity, and pydefect 0.10.1 for the correction", "known_error": "Twenty donors' levels were 0.15 eV from measured ones on average, but the seven deeper than 0.1 eV were 0.4 off and the worst 1.4; formation energies were 0.5 eV off for Schottky and Frenkel pairs, nearly all in halides, and a like calculation of neutral oxygen vacancies was 0.8 eV off. All those tests but the oxygen vacancies' had VASP's energies for the supercells, and not our DFT code's. The cells weren't relaxed again in our DFT code, which would usually change the energies only slightly. A capture's relaxation and emission peak are more sensitive to that."}, "notes": ["Charges from +1 to −3 were calculated, in a supercell of 80 atoms whose images lie 10.2 Å apart. There, at one mean-value k-point, away from Γ, VASP relaxed 23 defect structures with PBEsol, and then, with r²SCAN, the best at each charge that the defect held. A relaxation stops, often at its first step in the second functional, once it is predicted to gain under 4 meV more in the first or 8 meV in the second, and that gain is counted. One that runs out of steps may have up to 50 meV left. The size correction (after Kumagai and Oba) uses a static permittivity of 8.0 to 8.5 by axis.", "Where Nb has a partly filled d or f shell, its levels are less sure, since r²SCAN misplaces such a shell.", "The remaining notes are on the crystal's structure and ground state.", "The gap in r²SCAN is typically 20 to 30% too narrow, by our tests."], "structure": {"cell": {"a": 5.423, "b": 13.27, "c": 10.186, "beta": 121.48}, "sites": [["Hf", "4e", 0.1314, 0.1531, 0.345], ["As", "4e", 0.2828, 0.6865, 0.5653], ["As", "4e", 0.3901, 0.0204, 0.69], ["O", "4e", 0.0191, 0.6768, 0.3828], ["O", "4e", 0.1395, 0.5282, 0.2186], ["O", "4e", 0.1822, 0.7457, 0.1666], ["O", "4e", 0.2676, 0.1197, 0.5729], ["O", "4e", 0.3294, 0.5623, 0.6314], ["O", "4e", 0.4036, 0.2233, 0.9112], ["O", "4e", 0.4621, 0.0665, 0.3649]], "relaxed_in": "r²SCAN", "starting_structure": "a guess, made by putting other elements into another crystal's structure, and relaxing or resizing it with learned potentials"}, "values": {"host_band_gap_eV": 6.24, "stable_charges": [1, -1, -3], "further_charges_may_be_stable": true, "transition_levels": [{"charges": "+1/-1", "above_valence_band_eV": 4.23, "below_conduction_band_eV": 2.02}, {"charges": "-1/-3", "above_valence_band_eV": 4.47, "below_conduction_band_eV": 1.77}], "formation_energy_with_fermi_level_at_valence_band_top_eV": {"+1": -2.85, "0": 1.47, "-1": 5.6, "-2": 10.71, "-3": 14.54}, "formation_energy_with_fermi_level_in_mid_gap_eV": 0.27, "growth_for_these_energies": {"favours_the_defect": "most", "chemical_potentials_from_elements_at_0_K_eV": {"Nb": -7.76, "Hf": -10.03}, "in_equilibrium_with": ["O₂ gas at 1000 K and 1 bar", "solid HfAs₈O₁₈ (structure by analogy)", "solid NbO(AsO₄) from OQMD"]}, "capture_of_a_carrier": {"charge_before": -1, "captures": "hole", "zero_phonon_line_eV": 4.13, "relaxation_energy_eV": null, "mean_phonon_energy_meV": null, "huang_rhys_factor": null, "classical_barrier_to_nonradiative_capture_eV": null, "emission_peak_if_radiative_eV": null, "emission_width_at_300_K_eV": null}}, "ground_state": {"method": "r²SCAN", "program": "our DFT code", "energy_above_hull_meV_per_atom": 0, "magnetic_order": "none"}, "notes_on_the_results": {"notes": ["Aligned by the mean electrostatic potential, HSE06's valence-band top lies 0.82 eV below r²SCAN's, and its conduction-band bottom 0.47 eV above r²SCAN's, whose gap is 4.95 eV with the supercell's settings. These values leave out spin–orbit coupling, which hardly changes the ground state's gap. Unless it is said below, a deep level stays put while those edges move, so its depth changes by that edge's shift.", "The formation energies and levels are from single points in our DFT code with r²SCAN, at the same k-point, on the structures that VASP relaxed: the perfect cell's and the defect's at charges of +1, 0, −1, −2 and −3. The elements' energies are our DFT code's too, as the chemical potentials are. The structures, the spins, the orbitals that decide which states count and the relaxation that follows a capture are VASP's. So are r²SCAN's own gap and band edges above, and the energy by which the perfect crystal traps a carrier, which therefore compares only roughly with the energies here.", "The level (+1/−1) takes more than one electron at once, but there the charge 0 lies 0.09 eV higher, so near that a negative U isn't shown. The level (−1/−3) takes more than one electron at once (negative U), and there the charge −2 lies 0.63 eV higher.", "At a charge of +1, it has 6 O at 1.97 to 2.01 Å, where Hf had 6 O at 2.04 to 2.08 Å. At a charge of −1, it has 6 O at 1.97 to 2.07 Å, where Hf had 6 O at 2.04 to 2.08 Å, and lies 0.4 Å off the site, and 2 O atoms have moved 1.9 to 2.5 Å off their sites. At a charge of −3, it has 6 O at 1.77 to 2.22 Å, where Hf had 6 O at 2.04 to 2.08 Å, and lies 0.4 Å off the site, and 2 O atoms have moved 1.4 to 1.6 Å off their sites.", "At a charge of −1 the defect can capture a hole from the valence-band top, which frees 4.13 eV. The energy that the atoms then give to phonons is uncertain, since before they move the captured carrier may lie partly in a band, so it isn't given, and nor is what follows from it. Any error in HSE06's gap passes into these energies. This capture is at the level (0/−1), 4.13 eV above the valence-band top and 2.11 eV below the conduction-band bottom. That isn't among the levels above, since the state at a charge of 0 misses being stable by 0.09 eV where it comes nearest. In that state, with one unpaired electron and 86% of the atoms' spin on one Nb, it has 6 O at 2.04 to 2.07 Å, where Hf had 6 O at 2.04 to 2.08 Å. Transitions within Nb's own d or f shells weren't calculated. The hole is taken from its band's edge, though by this method it first traps itself in this crystal, by 0.97 eV, which would lower the zero-phonon line by as much.", "O₂ is taken as no richer than at 1000 K and 1 bar, and all else is at 0 K. With the Fermi level less than 2.85 eV above the valence-band top, or less than 1.40 eV below the conduction-band bottom, its energy is below zero, so it would form until it had pushed the Fermi level back.", "By this method, the last two electrons at a charge of −3 leave the spin as it was, and this Nb's bonds about as long. So they may be a pair that the perfect crystal would trap too, which wasn't calculated, and that charge may not be the defect's own. Each charge's spin was chosen at a k-point that splits degenerate levels, and in PBEsol unless another came close there, so a higher one may be the true one. Only the nearest neighbours are listed, so longer bonds may be left out. HSE06 often makes so wide a gap too narrow, by a few tenths of an eV or, in the widest, by over 2 eV, so levels may lie further from one edge or both than is given, and one just inside the true gap may be missed. The edges' error also passes into the formation energies of charged states, and of those with a shallow or localised carrier."]}, "run_times": {"this_property": ["Our DFT code, r²SCAN single point (40 atoms, 24 k-points): 13 s on 16 vCPUs (AMD EPYC).", "Our DFT code, HSE06 single point (40 atoms, 12 k-points): 2.5 min on 32 vCPUs (AMD EPYC).", "Our DFT code, r²SCAN single point with band energies (40 atoms, 40 k-points, bands at 4 k-points): 18 s on 16 vCPUs (AMD EPYC).", "Our DFT code, r²SCAN DFPT Γ-point phonons, permittivity and Born charges with their ground state (40 atoms, 24 k-points, further k-points of its own for the field's response): 3.9 min on 16 vCPUs (AMD EPYC).", "pydefect, finite-size charge corrections, 25 runs: 2 to 4 s each on 4 vCPUs, summing to 67 s.", "Our DFT code, r²SCAN single point, 6 runs (80 atoms, 1 k-point): from 32 s (charged cell) to 3.1 min (spin-polarised) on 4 vCPUs (Intel Xeon), summing to 6.5 min.", "Its runs, timed or not, include those on the perfect crystal, and any on an element, but not those behind its hull of competing phases."]}}